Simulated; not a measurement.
{"formula": "Sn6As2Te3S", "space_group": "C2/m", "property": "band gap", "method": {"name": "HSE06, without phonons or spin–orbit coupling, but for the values that name the coupling", "program": "dft", "known_error": "In our tests HSE06 closed several narrow gaps, of up to 0.3 eV, and an optical one of 0.75 eV. A zero can also be false where the real crystal has a lower symmetry."}, "notes": ["The calculation keeps the crystal's symmetry, so it could miss a gap that needs orbitals or charges to order, or atoms to pair."], "structure": {"cell": {"a": 18.697, "b": 4.213, "c": 8.554, "beta": 103.74}, "sites": [["Sn", "4i", 0.1632, 0, 0.5999], ["Sn", "4i", 0.1731, 0, 0.0662], ["Sn", "4i", 0.4931, 0, 0.2642], ["As", "4i", 0.3342, 0, 0.1663], ["Te", "2a", 0, 0, 0], ["Te", "4i", 0.3323, 0, 0.6659], ["S", "2c", 0, 0, 0.5]], "relaxed_in": "r²SCAN+rVV10", "starting_structure": "a calculated one from the Alexandria database"}, "values": {"band_gap_eV": 0.0, "band_gap_with_spin_orbit_eV": 0.0}, "ground_state": {"method": "r²SCAN+rVV10", "program": "dft", "energy_above_hull_meV_per_atom": 55, "band_gap_eV": 0.0, "band_gap_with_spin_orbit_eV": 0.0, "magnetic_order": "none"}, "notes_on_the_results": {"notes": ["When HSE06 is made self-consistent with spin–orbit coupling, there is still no gap."]}, "run_times": {"this_property": ["HSE06 single point with band energies (12 atoms, 80 k-points, bands at 13 k-points): 42 s on 32 vCPUs (Intel Xeon).", "r²SCAN+SOC single point with band energies (12 atoms, 96 k-points, with a search for the band edges over many further k-points): 42 s on 16 vCPUs (AMD EPYC).", "HSE06+SOC single point with band energies (12 atoms, 80 k-points, bands at 5 k-points): 25 min on 16 vCPUs (Intel Xeon).", "r²SCAN single point (12 atoms, 36 k-points): 14 s on 4 vCPUs (Intel Xeon).", "r²SCAN single point (12 atoms, 288 k-points): 24 s on 16 vCPUs (Intel Xeon).", "r²SCAN single point with band energies (12 atoms, 160 k-points, bands at 225 k-points): 15 s on 16 vCPUs (AMD EPYC).", "Together these used 7.4 vCPU-hours."]}}